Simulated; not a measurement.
{"formula": "GaCrF6", "space_group": "R-3", "property": "lattice thermal conductivity", "of": {"temperature_K": 600}, "method": {"name": "the phonons' Boltzmann equation with three-phonon, four-phonon and isotope scattering but none by spins, and wave-like tunnelling between branches, on forces from r²SCAN+U", "program": "The DFT code, phono3py 4.13 and FourPhonon 1.3, with our own scripts for the force constants", "known_error": "In our test of r²SCAN near 300 K on 44 crystals that are bonded in three dimensions, it lay typically 13% above single crystals' measured values and 50% above polycrystals', and one in ten was off by a factor of 2. None of those was a metal or a magnet, or held hydrogen."}, "notes": ["The crystal is taken as perfectly ordered, and any mixing of its elements on one kind of site, as in a solid solution, would usually lower the conductivity, and greatly if their masses differ widely.", "The conductivity is a mean over directions, for the perfect lattice as it is at 0 K, whether or not that survives to this temperature.", "The force constants were fitted to the forces in 170 randomly displaced supercells, with Born charges found by perturbation theory with PBEsol+U, on the crystal as relaxed in that, with a U of 2.8 eV on Cr.", "The forces are those of the ferromagnetic state that was calculated, at 0 K. Heat that the spins carry is left out, and so is their scattering of phonons. That scattering would lower the lattice's part, above all where the spins are disordered. In our test at 300 K, MnF₂, MnO and MnTe, and NiO and Fe₂O₃ with a U, came out at 0.7 to 1.4 times their measured conductivities, but Cr₂O₃ at 3.4 times.", "The strongest bonds set the cubic forces' share, which says little of a loosely held atom.", "The carriers' medians are weighted by the heat that each mode carries, and that of the free path needn't be the product of the other two. These medians follow whichever modes still carry the heat, so more scattering can raise them.", "Branches are counted from the lowest at each wavevector.", "The phonons' mesh has 1,089 wavevectors, and a listed mode's share of the heat is that of all its equivalent wavevectors together. The modes nearest Γ also stand for the longer waves that the mesh misses, so their shares, and those of the lowest frequencies, depend on the mesh.", "Tunnelling between branches is in the conductivity, and is left out of the shares of the heat and of the medians.", "The heat capacity and the diffusivity too are the vibrations' alone.", "Wavevectors q are in the reciprocal axes of the conventional cell.", "The remaining notes are on the crystal's structure and ground state.", "In our tests on five chlorides and bromides, the gap in r²SCAN with a U was up to 1.5 eV too narrow. We have tested no fluoride, whose gap may be several eV too narrow.", "r²SCAN+U can choose the wrong magnetic order, or give one to a crystal that really has none."], "values": {"conductivity_W_per_m_K": 6.3, "conductivity_by_axis_W_per_m_K": {"a": 5.4, "b": 5.4, "c": 8.1}, "isotopically_pure_conductivity_W_per_m_K": 6.3, "conductivity_in_100_nm_grains_W_per_m_K": 5.2, "conductivity_by_axis_within_one_100_nm_grain_W_per_m_K": {"a": 4.5, "b": 4.5, "c": 6.4}, "frequency_below_which_heat_is_carried_in_100_nm_grains_cm-1": {"50%": 94, "90%": 272}, "percent_of_heat_by_the_lowest_three_branches_in_100_nm_grains": 79, "lattice_thermal_diffusivity_mm2_per_s": 1.9, "isochoric_heat_capacity_MJ_per_m3_K": 3.35, "heat_carriers": {"median_free_path_nm": 13, "median_speed_km_per_s": 3.4, "median_lifetime_ps": 3.5, "percent_of_heat_capacity_that_carries_half_the_heat": 2.0}, "frequency_below_which_heat_is_carried_cm-1": {"50%": 83, "90%": 231}, "percent_of_heat_by_frequency_cm-1": {"0 to 50": 24, "50 to 100": 38, "100 to 150": 21, "150 to 200": 5, "200 to 250": 3, "250 to 300": 2, "300 to 350": 2, "over 350": 5}, "percent_of_heat_by_branch": {"1": 37, "2": 30, "3": 16, "4": 1, "5": 1, "6": 1, "7 to 24": 14}, "modes_that_carry_the_most_heat": [{"branch": 1, "at": "q = (1/11, 0, 0)", "equivalent_wavevectors": 6, "frequency_cm-1": 23, "speed_km_per_s": 4.5, "lifetime_ps": 26, "percent_of_heat": 3.8}, {"branch": 2, "at": "q = (1/11, 0, 0)", "equivalent_wavevectors": 6, "frequency_cm-1": 25, "speed_km_per_s": 4.4, "lifetime_ps": 28, "percent_of_heat": 3.7}, {"branch": 2, "at": "q = (0, 1/11, 1/3)", "equivalent_wavevectors": 6, "frequency_cm-1": 35, "speed_km_per_s": 4.1, "lifetime_ps": 24, "percent_of_heat": 2.9}, {"branch": 3, "at": "q = (1/11, 0, 0)", "equivalent_wavevectors": 6, "frequency_cm-1": 37, "speed_km_per_s": 6.1, "lifetime_ps": 9.9, "percent_of_heat": 2.5}, {"branch": 1, "at": "q = (1/11, 0, 1/3)", "equivalent_wavevectors": 6, "frequency_cm-1": 28, "speed_km_per_s": 2.6, "lifetime_ps": 31, "percent_of_heat": 1.5}, {"branch": 3, "at": "q = (0, 0, 1/3)", "equivalent_wavevectors": 2, "frequency_cm-1": 49, "speed_km_per_s": 5.6, "lifetime_ps": 14, "percent_of_heat": 1.4}, {"branch": 1, "at": "q = (0, 1/11, 1/3)", "equivalent_wavevectors": 6, "frequency_cm-1": 31, "speed_km_per_s": 3.1, "lifetime_ps": 20, "percent_of_heat": 1.4}, {"branch": 3, "at": "q = (1/11, 0, 1/3)", "equivalent_wavevectors": 6, "frequency_cm-1": 61, "speed_km_per_s": 5.4, "lifetime_ps": 5.6, "percent_of_heat": 1.2}], "heat_capacity_weighted_anharmonic_linewidth_percent_of_frequency": 3.8, "cubic_forces_at_classical_thermal_displacements_percent_of_harmonic": 25, "four_phonon_percent_of_heat_carrying_phonons_scattering": 13, "tunnelling_percent_of_conductivity": 9}, "structure": {"cell": {"a": 4.938, "c": 13.195}, "sites": [["Ga", "3a", 0, 0, 0], ["Cr", "3b", 0, 0, 0.5], ["F", "18f", 0.0023, 0.3776, 0.7494]], "relaxed_in": "r²SCAN+U (U = 1 eV on Cr)", "starting_structure": "a calculated one, made by putting other elements into a structure from the Materials Project or the Crystallography Open Database and relaxing it with the learned potential PET-OMat"}, "ground_state": {"method": "r²SCAN+U", "program": "dft", "energy_above_hull_meV_per_atom": 1, "magnetic_order": "ferromagnetic"}, "notes_on_the_results": {"notes": ["The conductivity would be 14% higher without four-phonon scattering, and 1% lower in the relaxation-time approximation.", "Our own correction for the longest sound waves, which phono3py's mesh samples poorly, gives 8% of the conductivity.", "The grains' walls are taken to scatter every phonon. The conductivity in grains includes 0.57 W/(m K) of tunnelling, which was calculated again with the walls' scattering added to the modes' widths. The values by axis within one grain include tunnelling.", "Tunnelling isn't calculated again for the mean values without four-phonon scattering and with one isotope of each element, but is held at 0.57 W/(m K).", "By the fitted force constants, the lowest optical mode at Γ is 148 cm⁻¹, with 100% of its kinetic energy on F; and the lowest mode of the waves that double the cell, at q = (0, 1/2, 1), is 90 cm⁻¹, with 39% of its kinetic energy on F, 36% on Ga and 24% on Cr. A mode can be low because its atoms are heavy, so these shares needn't show which atom is held most loosely.", "A separate calculation of its harmonic spectrum, by frozen waves, found no imaginary mode at its own wavevectors."]}, "run_times": {"this_property": ["Drawing of randomly displaced supercells: 1 s on 4 vCPUs (AMD EPYC).", "r²SCAN+U single point, 126 runs (spin-polarised): from 6 s (40 atoms, 2×2×2 k-mesh) to 24 s (40 atoms, 16 k-points) on 16 vCPUs (AMD EPYC), summing to 22 min.", "r²SCAN+U single point, 48 runs (spin-polarised): from 13 s (24 atoms, 12 k-points) to 26 s (24 atoms, 18 k-points) on 4 vCPUs (AMD EPYC), summing to 14 min.", "PBEsol+U single point, 2 runs (8 atoms, spin-polarised): 7 s (100 k-points) and 12 s (432 k-points) on 4 vCPUs (AMD EPYC).", "PBEsol+U relaxation (8 atoms, 100 k-points, spin-polarised, 6 steps): 13 s on 4 vCPUs (AMD EPYC).", "PBEsol+U single point with band energies, 3 runs (8 atoms, 432 k-points, spin-polarised): from 11 s (bands at 24 k-points) to 21 s (bands at 146 k-points) on 4 vCPUs (AMD EPYC), summing to 44 s.", "PBEsol+U DFPT permittivity and Born charges with their ground state (8 atoms, 100 k-points, further k-points of its own for the field's response, spin-polarised): 10 s on 16 vCPUs (AMD EPYC).", "phono3py and FourPhonon, phonon Boltzmann transport with three-phonon scattering and randomly sampled four-phonon processes, after a fit of force constants to given forces (8 atoms, 1,089 three-phonon q-points): 3.3 min on 16 vCPUs (AMD EPYC).", "Together these used 7.9 vCPU-hours."]}}